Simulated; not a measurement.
{"formula": "BaCu2SiTe4", "space_group": "I222", "property": "Seebeck coefficient against doping and temperature", "of": {"carriers": "electrons"}, "method": {"name": "Boltzmann equation at a constant relaxation time, on r²SCAN's bands with spin–orbit coupling and without rVV10", "program": "The DFT code and BoltzTraP2 26.3.1", "known_error": "In our tests on six undoped semimetals at 300 K, it had the wrong sign in four, and missed the measured coefficients by 9 to 177 μV/K. In later tests with the DFT code on ScAs and WSi₂, whose bands overlap by over 1 eV, it had the right signs, and missed their small coefficients by up to 7 μV/K. In our tests on 18 doped crystals with gaps under 1 eV in r²SCAN, it missed 76 measured coefficients by 24 μV/K in the median, and nine in ten by under 100."}, "notes": ["BoltzTraP2 interpolated the bands from 122 k-points that symmetry leaves distinct, and misses further points near the edges by about 1 meV.", "The undoped values hang on the gap, and the coefficient above all on the assumption that electrons and holes have the same relaxation time.", "Each mass is that of one parabolic band with as many electrons and the same conductivity or Seebeck coefficient. Those are of the electrons alone, and count the undoped crystal's own among them.", "The values without an axis are for grains of all orientations side by side.", "While one sign of carrier conducts, the coefficient depends on how the relaxation time changes with energy, and not on its length. The second set of values has scattering in proportion to the density of states, which in doped crystals missed measurements by more, nearly always falling short, and sometimes had the wrong sign.", "The highest power factor is sought among the dopings of 10¹⁷ to 10²¹ per cm³ that give the coefficient the carriers' own sign, and leave the Fermi level within 0.5 eV of the gap.", "Doping only moves the Fermi level in the static crystal's bands, which is crude at 10²¹ per cm³. Phonon drag and polarons are left out, and whether the crystal can be so doped or so heated isn't calculated.", "The remaining notes are on the crystal's structure and ground state.", "The ground state's two gaps alone don't show whether spin–orbit coupling has inverted the bands.", "r²SCAN+rVV10 puts Cu's and Ag's filled d levels too high, so such a compound's gap is typically 0.6 to 1.1 eV too narrow, and can close."], "caution": "Some of these results are doubtful; see the notes after them.", "structure": {"cell": {"a": 6.984, "b": 8.055, "c": 8.692}, "sites": [["Ba", "2a", 0, 0, 0], ["Cu", "4j", 0, 0.5, 0.1469], ["Si", "2c", 0, 0, 0.5], ["Te", "8k", 0.2126, 0.1805, 0.6657]], "relaxed_in": "r²SCAN+rVV10", "starting_structure": "a calculated one from the Alexandria database"}, "values": {"net_doping_per_cm3": [1e+18, 1e+19, 1e+20, 1e+21], "seebeck_coefficient_microvolt_per_K": {"300 K": [-146, -160, -48, null], "600 K": [-49, -134, -91, null], "900 K": [-40, -80, -121, null]}, "seebeck_coefficient_with_scattering_by_density_of_states_microvolt_per_K": {"300 K": [-162, -114, -26, null], "600 K": [-98, -126, -53, null], "900 K": [-87, -101, -74, null]}, "seebeck_coefficient_by_axis_microvolt_per_K": {"a": {"300 K": [-229, -165, -49, null], "600 K": [-141, -182, -93, null], "900 K": [-115, -142, -128, null]}, "b": {"300 K": [-31, -165, -50, null], "600 K": [57, -69, -95, null], "900 K": [51, 2, -120, null]}, "c": {"300 K": [-160, -153, -45, null], "600 K": [-73, -141, -86, null], "900 K": [-63, -97, -116, null]}}, "conductivity_over_relaxation_time_1e18_per_ohm_m_s": {"300 K": [0.19, 0.87, 7.4, null], "600 K": [0.97, 1.3, 7.2, null], "900 K": [2.2, 2.4, 7.1, null]}, "conductivity_over_relaxation_time_by_axis_1e18_per_ohm_m_s": {"a": {"300 K": [0.16, 0.84, 7.7, null], "600 K": [0.78, 1.2, 7.5, null], "900 K": [1.9, 2.1, 7.4, null]}, "b": {"300 K": [0.15, 0.57, 5.5, null], "600 K": [0.94, 1.0, 5.4, null], "900 K": [2.2, 2.2, 5.4, null]}, "c": {"300 K": [0.26, 1.2, 9.0, null], "600 K": [1.2, 1.6, 8.8, null], "900 K": [2.6, 2.9, 8.5, null]}}, "undoped_seebeck_coefficient_microvolt_per_K": {"300 K": -49, "600 K": -35, "900 K": -35}, "undoped_seebeck_coefficient_with_scattering_by_density_of_states_microvolt_per_K": {"300 K": -118, "600 K": -91, "900 K": -85}, "undoped_seebeck_coefficient_by_axis_microvolt_per_K": {"a": {"300 K": -183, "600 K": -132, "900 K": -112}, "b": {"300 K": 96, "600 K": 72, "900 K": 56}, "c": {"300 K": -76, "600 K": -60, "900 K": -59}}, "undoped_conductivity_over_relaxation_time_1e18_per_ohm_m_s": {"300 K": 0.16, "600 K": 0.96, "900 K": 2.2}, "undoped_conductivity_over_relaxation_time_by_axis_1e18_per_ohm_m_s": {"a": {"300 K": 0.12, "600 K": 0.75, "900 K": 1.8}, "b": {"300 K": 0.15, "600 K": 0.95, "900 K": 2.2}, "c": {"300 K": 0.21, "600 K": 1.2, "900 K": 2.6}}, "undoped_carriers_of_each_sign_per_cm3": {"300 K": 1.1e+18, "600 K": 7.1e+18, "900 K": 1.8e+19}, "fermi_level_above_the_conduction_band_bottom_eV": {"300 K": [-0.02, 0.04, 0.22, null], "600 K": [-0.02, 0.02, 0.21, null], "900 K": [-0.01, 0.01, 0.19, null]}, "conductivity_mass_in_electron_masses": {"300 K": [0.31, 0.33, 0.38, null], "600 K": [0.35, 0.35, 0.39, null], "900 K": [0.37, 0.38, 0.41, null]}, "seebeck_mass_in_electron_masses": {"300 K": [0.31, 0.32, 0.35, null], "600 K": [0.33, 0.33, 0.35, null], "900 K": [0.34, 0.34, 0.35, null]}, "highest_power_factor_over_relaxation_time_1e10_W_per_m_K2_s": {"300 K": 2.3, "600 K": 6.2, "900 K": 11}, "doping_at_that_power_factor_per_cm3": {"300 K": 2e+19, "600 K": 6e+19, "900 K": 1e+20}, "seebeck_coefficient_at_that_power_factor_microvolt_per_K": {"300 K": -125, "600 K": -114, "900 K": -109}, "gap_of_these_bands_eV": 0.09}, "ground_state": {"method": "r²SCAN+rVV10", "program": "dft", "energy_above_hull_meV_per_atom": 84, "magnetic_order": "none"}, "notes_on_the_results": {"notes": ["The undoped crystal's own electrons and holes change the coefficient by 10 μV/K or more up to 10¹⁸ per cm³ at 300 K, up to 10¹⁹ at 600 K and up to 10¹⁹ at 900 K, and the second set's often at heavier doping and lower temperature too. Those values hang on the gap, and on giving electrons and holes the same relaxation time. r²SCAN usually makes a gap too narrow. HSE06 gives these bands a gap of 0.59 eV.", "The bands have a gap of 0.09 eV, against a gap or overlap of under 0.05 eV without spin–orbit coupling. A narrow gap or an overlap can change much with the method, and these results with it.", "Within 0.3 eV of their bottom, the conduction bands have minima at a point near k = (0, 0.01, 0.96) (one valley, in one spin–orbit branch). Here k is in the reciprocal axes of the conventional cell. Valleys with a barrier of under 15 meV between them count as one. Where the coupling parts the spins, a valley that is named for a point may lie beside it.", "If the real crystal has a gap, even HSE06 may leave it too narrow or closed, since the structure was relaxed without one, which can move the bonds that set it.", "A null Seebeck coefficient at one doping is where the Fermi level would lie over 0.5 eV beyond the gap, which wasn't calculated."]}, "run_times": {"this_property": ["r²SCAN single point, 3 runs (8 atoms): from 10 s (45 k-points) to 52 s (7×7×7 k-mesh) on 4 vCPUs (Intel Xeon), summing to 96 s.", "r²SCAN single point with band energies, 2 runs (8 atoms, 96 k-points): 23 s (bands at 542 k-points) and 26 s (bands at 109 k-points) on 16 vCPUs.", "r²SCAN single point with band energies (8 atoms, 96 k-points, bands at 18 k-points): 25 s on 4 vCPUs (Intel Xeon).", "r²SCAN+SOC single point with band energies, 4 runs (8 atoms, 96 k-points): from 13 s (bands at 45 k-points) to 56 s (bands at 50 k-points) on 16 vCPUs, summing to 2.1 min.", "BoltzTraP2, band interpolation and Boltzmann transport (8 atoms, 6 bands, 122 irreducible k-points): 8 s on 4 vCPUs (AMD EPYC).", "BoltzTraP2, band interpolation and search for valleys (8 atoms, 6 bands, 122 irreducible k-points): 8 s on 4 vCPUs (AMD EPYC).", "Together these used 56 vCPU-minutes."]}}